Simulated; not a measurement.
{"formula": "Ba2BiCl", "space_group": "R-3m", "property": "Bader charges", "method": {"name": "r²SCAN+rVV10, with Bader's analysis of the density", "program": "our DFT code", "known_error": "In our tests on over 100 crystals, our DFT code's and VASP's mean charges of an element differed by 0.01 e in the median, and by about 0.3 e at most, in perchlorates, where our DFT code's match a calculation with all the electrons."}, "notes": ["A Bader charge is not an oxidation state: in a salt it's usually smaller, and in an alloy it also counts how the atoms share the space.", "Our own script averages the atoms' charges, and gives any maximum of the density on a bond between two like atoms of a non-metal or metalloid to those atoms.", "The values leave out spin–orbit coupling.", "The remaining notes are on the crystal's structure and ground state.", "Without spin–orbit coupling, the gap in r²SCAN+rVV10 of a compound of Pb, Bi or Po can be far wider than the real one, as it is in PbTe and Bi₂Te₃.", "With spin–orbit coupling a gap in r²SCAN+rVV10 is usually too narrow, so it needn't be nearer the real one than the gap without."], "structure": {"cell": {"a": 5.044, "c": 21.53}, "sites": [["Ba", "6c", 0, 0, 0.248], ["Bi", "3a", 0, 0, 0], ["Cl", "3b", 0, 0, 0.5]], "relaxed_in": "r²SCAN+rVV10", "starting_structure": "a calculated one, made by putting other elements into a structure from the Materials Project or the Crystallography Open Database and relaxing it with the learned potential PET-OMat"}, "values": {"mean_charges_e": {"Ba": 1.34, "Bi": -1.78, "Cl": -0.9}, "mean_basin_volumes_Å3": {"Ba": 31.2, "Bi": 59.8, "Cl": 35.9}}, "ground_state": {"method": "r²SCAN+rVV10", "program": "our DFT code", "energy_above_hull_meV_per_atom": 96, "magnetic_order": "none"}, "run_times": {"this_property": ["Our DFT code, r²SCAN+rVV10 single point with Bader charges (4 atoms, 256 k-points): 13 s on 4 vCPUs (Intel Xeon)."]}}